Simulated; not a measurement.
{"title": "SiH₃Cl(g) → SiH₂Cl* + H*, at the two atoms of one dimer (bare Ge and bare Ge) on otherwise H-covered Ge(001)-2×1", "sort": "dissociative adsorption", "process": "epitaxy on Ge from the vapour, or its doping, pretreatment or contamination", "equation": "SiH₃Cl(g) → SiH₂Cl* + H*", "surface": "H-covered Ge(001)-2×1: rows of dimers, eight to a cell. Each dangling bond bears H, except at the reacting site. The site is the two atoms of one dimer (Ge and Ge), which are bare. What it costs to uncover a site isn't counted. In the equation, * marks a group on the surface.", "molecules": ["chlorosilane"], "series": [{"series": "dissociative adsorption, as the reaction changes (crystal: Ge; face: (001)-2×1; cover of the other sites: H; at the two atoms of one dimer (bare Ge and bare Ge))", "what_changes": "the reaction", "here": "SiH₃Cl(g) → SiH₂Cl* + H*"}, {"series": "dissociative adsorption, as the crystal changes (reaction: SiH₃Cl(g) → SiH₂Cl* + H*; face: (001)-2×1; cover of the other sites: H; site: the two atoms of one dimer)", "what_changes": "the crystal", "here": "Ge, at the two atoms of one dimer (bare Ge and bare Ge)"}, {"series": "dissociative adsorption, as the cover of the other sites changes (reaction: SiH₃Cl(g) → SiH₂Cl* + H*; crystal: Ge; face: (001)-2×1; at the two atoms of one dimer (bare Ge and bare Ge))", "what_changes": "the cover of the other sites", "here": "H"}, {"series": "dissociative adsorption, as the face changes (reaction: SiH₃Cl(g) → SiH₂Cl* + H*; crystal: Ge; cover of the other sites: H)", "what_changes": "the face", "here": "(001)-2×1, at the two atoms of one dimer (bare Ge and bare Ge)"}, {"series": "dissociative adsorption, as the site's atoms change (reaction: SiH₃Cl(g) → SiH₂Cl* + H*; crystal: Ge; face: (001)-2×1; cover of the other sites: H; site: the two atoms of one dimer)", "what_changes": "the site's atoms", "here": "at the two atoms of one dimer (bare Ge and bare Ge)"}], "method": {"slab": "The slab has 7 atomic layers, and was built at the bulk's r²SCAN+rVV10 lattice constants. Its lowest two layers are held, as is the underside's ending of H. The top's reconstruction and cover were chosen, and weren't tested against others. For this record DFT relaxed all but the 64 held atoms of the slab's 158 (Ge₁₁₂H₄₆), in a periodic cell of 16.00 by 16.00 Å at 90° (2.56 nm²) that is 27.5 Å high.", "dft": "Plane-wave PAW DFT in our DFT code, with a cutoff of 510 eV (around which the plane waves fade out), the single k-point (0.25, 0.25), Gaussian smearing of 0.02 eV and a dipole correction. Each gas is one molecule in a box, at the same cutoff. Structures were converged on r²SCAN+rVV10's own forces, to 0.03 eV/Å unless a doubt says otherwise, by our optimiser, in which a learned potential only chooses the next point. Each energy is then a single point with a search for lower electronic states, magnetic ones included. The values in HSE06-D3(BJ), rev-vdW-DF2 and RPBE are such single points on r²SCAN+rVV10's structures, and not those methods' own minima or saddles. RPBE has no dispersion term, so can put a state that dispersion binds, as it does a large adsorbed molecule, far too high.", "search": "Paths were searched with the potential PET-MAD (PET-MAD-S 1.6, learned from r²SCAN without spin), with D3(BJ) added. From 2 choices of reacting atoms it relaxed 107 poses with the bonds half made, tried to climb from 16 of them to saddles, and drove the bonds from 10 other starts, and found 11 paths, repeats included. 3 of the lowest paths were then tried in DFT. The record gives one that runs downhill from the gas if there is one, and otherwise the lowest, preferring those without side reactions. Each saddle has a negative curvature in DFT, and was followed down on both sides. A lower path, or another reaction altogether, may exist. Any barrier between the gas and the path's start wasn't searched for in DFT.", "clusters": "A value “on a cluster” is the slab's in HSE06-D3(BJ), plus the named method's less HSE06-D3(BJ)'s on H15ClGe9Si, which is cut from each structure around the reacting atoms, with H on its 12 cut bonds. A gas is its own cluster. Those runs are our DFT code's, all-electron and scalar-relativistic, with the functionals in x2c-TZVPPall with added diffuse functions, and with no counterpoise correction. Whatever the cluster leaves out, such as most of a molecule's binding by dispersion, stays the hybrid's. As a test of the cut, the change from r²SCAN+rVV10 to HSE06-D3(BJ) in the barrier differs by 0.03 eV between cluster and slab, or 6% of that value.", "zero_point_terms": "They are harmonic, from the vibrations of 11 atoms at and around the reacting bonds, with all the others held. Each is for r²SCAN+rVV10's own states, and needn't suit a method whose value is between others.", "warnings": "The optimiser's points go through the program's interface for dynamics, which can warn of a trajectory's energy whenever the search jumps to an unrelated structure. A real change of electronic state at a given structure shows against its single point, and is then listed as a doubt."}, "known_errors": ["This sort of step missed our check against measurements. Against 3 measured activation energies of hydrides' and HCl's sticking on Si(001) and Ge(001), with zero-point terms added and the lowest of our mechanisms for each, r²SCAN+rVV10 was off by 0.33 eV on average (98% of their mean size), and too low in each. On the same structures the error was 0.26 eV (77%) in HSE06-D3(BJ), 0.21 eV (62%) in rev-vdW-DF2, 0.19 eV (57%) in RPBE. An apparent activation energy of sticking is only a rough measure of the saddle's energy from the gas.", "In 94 random steps of this kind, a second search with two to four times the tries found a path more than 0.1 eV lower, or one with no barrier, in 6, where barriers averaged 1.0 eV. Six slower ones hadn't ended, and neither search can find a mechanism that wasn't among its routes.", "On our structures, mostly of non-metals, VASP's single points repeated 133 of r²SCAN+rVV10's barriers to 0.008 eV on average (1% of their mean size), and 159 reaction energies to 0.012 eV (1%). A finer k-mesh moved such values by under 0.01 eV on average (under 1%), and by 0.17 eV at most.", "Energies are electronic ones, extrapolated to no smearing, with no zero-point, thermal or entropy terms and no spin–orbit coupling. They hold for this slab and coverage, and the slab's size wasn't varied for this case."], "reacting_bonds": {"site_and_mechanism": "SiH₂Cl goes to a surface Ge atom and H to the other", "bonds_to_form": ["Si159–Ge11", "H161–Ge12"], "bonds_to_break": ["Si159–H161"]}, "outcome": "One saddle was found on the path.", "values": [{"quantity": "barrier", "definition": "The energy of the saddle less that of the adsorbed complex. The path itself starts 0.05 eV above the latter, and no barrier between those two was calculated.", "eV": {"r²SCAN+rVV10": 0.4, "HSE06-D3(BJ)": 0.45, "rev-vdW-DF2": 0.59, "RPBE": 0.52, "ωB97M-V on a cluster": 0.68}, "agreement": "The slab's 3 methods with dispersion span 0.19 eV, or 47% of r²SCAN+rVV10's value.", "zero_point_term_to_add_eV": {"r²SCAN+rVV10": -0.06}}, {"quantity": "saddle's energy from the gas", "definition": "The energy of the saddle less that of the reactants apart. It's negative where the saddle lies below the gas's level.", "eV": {"r²SCAN+rVV10": 0.0, "HSE06-D3(BJ)": -0.05, "rev-vdW-DF2": 0.22, "RPBE": 0.6, "ωB97M-V on a cluster": 0.16}, "agreement": "The slab's 3 methods with dispersion disagree on the sign, and span 0.27 eV.", "zero_point_term_to_add_eV": {"r²SCAN+rVV10": -0.03}}, {"quantity": "reverse barrier", "definition": "The energy of the saddle less that of the path's end.", "eV": {"r²SCAN+rVV10": 1.76, "HSE06-D3(BJ)": 1.82, "rev-vdW-DF2": 1.58, "RPBE": 1.55, "ωB97M-V on a cluster": 2.0}, "agreement": "The slab's 3 methods with dispersion span 0.24 eV, or 14% of r²SCAN+rVV10's value.", "zero_point_term_to_add_eV": {"r²SCAN+rVV10": -0.05}}, {"quantity": "largest rise", "definition": "Each method's own largest rise from one state to a later one, between the reactants and the products, among the states that it calculated. In r²SCAN+rVV10 it's from the adsorbed complex to the saddle.", "eV": {"r²SCAN+rVV10": 0.4, "HSE06-D3(BJ)": 0.45, "rev-vdW-DF2": 0.59, "RPBE": 0.6, "ωB97M-V on a cluster": 0.68}, "agreement": "The slab's 3 methods with dispersion span 0.19 eV, or 47% of r²SCAN+rVV10's value.", "zero_point_term_to_add_eV": {"r²SCAN+rVV10": -0.06}}, {"quantity": "adsorption energy", "definition": "The energy of the adsorbed complex less that of the reactants apart. It's negative where the gas binds, before it reacts. Only places near the reacting sites were searched.", "eV": {"r²SCAN+rVV10": -0.4, "HSE06-D3(BJ)": -0.5, "rev-vdW-DF2": -0.37, "RPBE": 0.08, "ωB97M-V on a cluster": -0.52}, "agreement": "The slab's 3 methods with dispersion agree on the sign, and span 0.13 eV, or 32% of r²SCAN+rVV10's value. RPBE, without dispersion, has the opposite sign to r²SCAN+rVV10.", "zero_point_term_to_add_eV": {"r²SCAN+rVV10": 0.02}}, {"quantity": "reaction energy", "definition": "The energy of the path's end less that of the reactants apart. It's negative where the step releases energy. The product is the minimum in which this path ends, and may not be the lowest.", "eV": {"r²SCAN+rVV10": -1.76, "HSE06-D3(BJ)": -1.87, "rev-vdW-DF2": -1.36, "RPBE": -0.95, "ωB97M-V on a cluster": -1.84}, "agreement": "The slab's 3 methods with dispersion agree on the sign, and span 0.51 eV, or 29% of r²SCAN+rVV10's value. RPBE, without dispersion, has the same sign as r²SCAN+rVV10.", "zero_point_term_to_add_eV": {"r²SCAN+rVV10": 0.02}}], "rate_constants": {"about": "log₁₀ of rates in s⁻¹ over one saddle at one site, by harmonic transition-state theory. Each takes its method's energies, and r²SCAN+rVV10's quantum vibrations of the atoms that the zero-point terms cover, with those under 50 cm⁻¹ raised to that. The spread is that of the methods with dispersion. It isn't the whole error, since tunnelling, other paths, anharmonic motion and the other atoms' entropy are left out. None is given where a barrier is too low for the theory, or from a molecule that the method binds by under 3kT. They haven't been checked against measurements, and aren't rates of growth or etching.", "tables": [{"of": "From the gas over the saddle. It's for a free site and an ideal gas at 1 Torr, and holds while adsorbed molecules mostly desorb again. None is given where they would mostly fill the site.", "rates": [{"celsius": 300, "log10_per_second": {"r²SCAN+rVV10": 1.6, "HSE06-D3(BJ)": 2.1, "rev-vdW-DF2": -0.3, "RPBE": -3.7, "ωB97M-V on a cluster": 0.2}, "spread_in_decades": 2.4}, {"celsius": 400, "log10_per_second": {"r²SCAN+rVV10": 1.7, "HSE06-D3(BJ)": 2.1, "rev-vdW-DF2": 0.0, "RPBE": -2.8, "ωB97M-V on a cluster": 0.5}, "spread_in_decades": 2.1}, {"celsius": 500, "log10_per_second": {"r²SCAN+rVV10": 1.7, "HSE06-D3(BJ)": 2.1, "rev-vdW-DF2": 0.3, "RPBE": -2.2, "ωB97M-V on a cluster": 0.7}, "spread_in_decades": 1.8}]}, {"of": "From the adsorbed complex over the saddle. The molecule can desorb instead, so this doesn't rank gases by how readily they react.", "rates": [{"celsius": 300, "log10_per_second": {"r²SCAN+rVV10": 8.7, "HSE06-D3(BJ)": 8.3, "rev-vdW-DF2": 7.0, "RPBE": null, "ωB97M-V on a cluster": 6.2}, "spread_in_decades": 2.5}, {"celsius": 400, "log10_per_second": {"r²SCAN+rVV10": 9.1, "HSE06-D3(BJ)": 8.8, "rev-vdW-DF2": 7.7, "RPBE": null, "ωB97M-V on a cluster": 7.1}, "spread_in_decades": 2.0}, {"celsius": 500, "log10_per_second": {"r²SCAN+rVV10": 9.5, "HSE06-D3(BJ)": 9.2, "rev-vdW-DF2": 8.3, "RPBE": null, "ωB97M-V on a cluster": 7.7}, "spread_in_decades": 1.8}]}, {"of": "Backwards from the path's end over the saddle.", "rates": [{"celsius": 300, "log10_per_second": {"r²SCAN+rVV10": -2.2, "HSE06-D3(BJ)": -2.7, "rev-vdW-DF2": -0.6, "RPBE": -0.4, "ωB97M-V on a cluster": -4.3}, "spread_in_decades": 3.7}, {"celsius": 400, "log10_per_second": {"r²SCAN+rVV10": 0.1, "HSE06-D3(BJ)": -0.4, "rev-vdW-DF2": 1.4, "RPBE": 1.6, "ωB97M-V on a cluster": -1.7}, "spread_in_decades": 3.1}, {"celsius": 500, "log10_per_second": {"r²SCAN+rVV10": 1.8, "HSE06-D3(BJ)": 1.3, "rev-vdW-DF2": 2.9, "RPBE": 3.1, "ωB97M-V on a cluster": 0.2}, "spread_in_decades": 2.7}]}]}, "states": {"about": "All of these are r²SCAN+rVV10's, unless a key names another method. An atom's number is its place in the cell, and a bonded neighbour is any atom within about 1.3 times the sum of the covalent radii, which at a saddle can be a mere contact. Energies count from the surface before the step, with any arriving gas far away. An imaginary wavenumber is from DFT's curvature along a direction that the optimiser's model gave, so its size is a lower limit. Stiff vibrations are the harmonic ones above 1300 cm⁻¹, of the atoms around the reacting bonds alone. Bader's charges are left out where their basins were doubtful, and on a slab with covalent bonds between like atoms, where their signs can mislead. Löwdin's are on another scale, and are too positive by the electrons that their orbitals miss, as their mean shows. A slab's gap and edges are those of the whole thin slab at its k-points, surface states and underside included, so they aren't the material's own. Those points omit Γ, so they can overstate even the slab's gap, and serve only to compare states. Where a molecule has no bound empty level, its LUMO is a state of its box. The dipole is the whole cell's, and is positive where its positive end is on top.", "in_order": [{"state": "the surface before the step", "is": "a minimum", "bonded_neighbours_Å": {"Ge11": "Ge23 2.43, Ge27 2.44, Ge12 2.50", "Ge12": "Ge11 2.50, Ge28 2.52, Ge24 2.52"}, "loewdin_charges_e": {"Ge11": 0.21, "Ge12": -0.1, "mean of all atoms": 0.03}, "gap_eV": {"r²SCAN+rVV10": 1.12, "HSE06-D3(BJ)": 1.5}, "band_edges_from_the_vacuum_eV": {"r²SCAN+rVV10": {"highest_filled": -5.08, "lowest_empty": -3.97}, "HSE06-D3(BJ)": {"highest_filled": -5.24, "lowest_empty": -3.74}}, "dipole_e_Å": 0.15}, {"state": "the arriving gas", "is": "a molecule of SiH₃Cl", "lengths_Å": {"Si159–H161": 1.48}, "stiff_vibrations_per_cm": [2246, 2255, 2256], "bonded_neighbours_Å": {"Si159": "H162 1.48, H161 1.48, H163 1.48, Cl160 2.05", "H161": "Si159 1.48"}, "loewdin_charges_e": {"Si159": 0.8, "H161": -0.08, "mean of all atoms": 0.06}, "homo_lumo_gap_eV": {"r²SCAN+rVV10": 7.31, "HSE06-D3(BJ)": 7.88}}, {"state": "the adsorbed complex", "is": "a minimum off the path, the lowest that was found with the gas whole, which may lie at another site", "energy_eV": -0.4, "lengths_Å": {"Si159–H161": 1.47, "Cl160–Ge11": 2.81, "Si159–Ge11": 3.81}, "stiff_vibrations_per_cm": [2251, 2271, 2285], "bonded_neighbours_Å": {"Ge11": "Ge27 2.45, Ge23 2.45, Ge12 2.53", "Si159": "H161 1.47, H163 1.47, H162 1.48, Cl160 2.09", "Cl160": "Si159 2.09", "H161": "Si159 1.47"}, "loewdin_charges_e": {"Ge11": 0.21, "Si159": 0.78, "Cl160": -0.17, "H161": -0.06, "mean of all atoms": 0.03}, "gap_eV": {"r²SCAN+rVV10": 1.48, "HSE06-D3(BJ)": 1.87}, "dipole_e_Å": 0.52}, {"state": "the path's start", "is": "a minimum", "energy_eV": -0.35, "lengths_Å": {"Si159–Ge11": 3.58, "H161–Ge12": 1.99, "Si159–H161": 1.53}}, {"state": "the saddle", "is": "a saddle", "energy_eV": 0.0, "lengths_Å": {"Si159–Ge11": 2.63, "H161–Ge12": 1.68, "Si159–H161": 1.75}, "angles_deg": {"H161–Si159–Ge11": 81, "Si159–H161–Ge12": 121}, "imaginary_wavenumber_per_cm": 121, "stiff_vibrations_per_cm": [1549, 2196, 2241], "bonded_neighbours_Å": {"Ge11": "Ge27 2.47, Ge23 2.47, Ge12 2.49, Si159 2.63", "Ge12": "H161 1.68, Ge28 2.45, Ge24 2.45, Ge11 2.49, Si159 2.98", "Si159": "H162 1.48, H163 1.48, H161 1.75, Cl160 2.13, Ge11 2.63, Ge12 2.98", "H161": "Ge12 1.68, Si159 1.75"}, "loewdin_charges_e": {"Ge11": -0.14, "Ge12": 0.15, "Si159": 0.74, "H161": -0.05, "mean of all atoms": 0.03}, "gap_eV": {"r²SCAN+rVV10": 1.7, "HSE06-D3(BJ)": 2.08}, "dipole_e_Å": -0.13}, {"state": "the path's end", "is": "a minimum", "energy_eV": -1.76, "lengths_Å": {"Si159–Ge11": 2.37, "H161–Ge12": 1.54, "Si159–H161": 3.88}, "stiff_vibrations_per_cm": [2055, 2199, 2216], "bonded_neighbours_Å": {"Ge11": "Si159 2.37, Ge23 2.45, Ge27 2.46, Ge12 2.50", "Ge12": "H161 1.54, Ge24 2.45, Ge28 2.45, Ge11 2.50", "Si159": "H162 1.48, H163 1.49, Cl160 2.07, Ge11 2.37", "H161": "Ge12 1.54"}, "loewdin_charges_e": {"Ge11": -0.05, "Ge12": 0.1, "Si159": 0.66, "H161": -0.01, "mean of all atoms": 0.03}, "gap_eV": {"r²SCAN+rVV10": 1.78, "HSE06-D3(BJ)": 2.17}, "dipole_e_Å": 0.08}]}, "structures": {"about": "Positions in Å of the reacting groups and the atoms that hold them, with the vacuum along +z. The slab is periodic in its plane, so two bonded atoms may be printed a cell apart. The minima and saddles are r²SCAN+rVV10's.", "the path's start": "Ge11 8.53 8.00 15.73; Ge12 10.95 8.00 14.99; Ge23 8.12 6.10 14.13; Ge24 11.90 5.95 14.05; Ge27 8.12 9.90 14.13; Ge28 11.89 10.05 14.05; Si159 11.18 8.12 18.12; Cl160 12.73 8.22 19.46; H161 11.86 8.01 16.76; H162 10.39 6.90 18.35; H163 10.41 9.37 18.15", "the saddle": "Ge11 8.63 8.00 15.49; Ge12 11.08 8.00 15.06; Ge23 8.11 6.03 14.10; Ge24 11.90 5.93 14.05; Ge27 8.11 9.97 14.10; Ge28 11.90 10.07 14.05; Si159 9.91 8.07 17.79; Cl160 11.53 8.22 19.17; H161 11.29 8.01 16.73; H162 9.35 6.77 18.21; H163 9.22 9.33 18.16", "the path's end": "Ge11 8.75 8.00 15.33; Ge12 11.25 8.00 15.33; Ge23 8.12 5.99 14.07; Ge24 11.88 6.00 14.07; Ge27 8.12 10.00 14.07; Ge28 11.88 10.01 14.08; Si159 7.99 8.07 17.58; Cl160 9.10 9.49 18.59; H161 11.78 8.00 16.77; H162 8.18 6.77 18.28; H163 6.56 8.46 17.65"}, "run_times": ["relaxations with the learned potential PET-MAD and D3(BJ) (158 atoms): 27 s on 8 vCPUs (Intel Xeon).", "search for the step's paths with the learned potential PET-MAD and D3(BJ) (163 atoms): 1,584 s on 16 vCPUs (AMD EPYC).", "r²SCAN+rVV10 relaxation in our DFT code, with the learned potential PET-MAD choosing the steps, 4 runs (158 to 163 atoms): 108 to 851 s each on 16 vCPUs (AMD EPYC, Intel Xeon).", "r²SCAN+rVV10 single point in our DFT code, with a search for lower electronic states, 7 runs (158 to 163 atoms): 241 to 742 s each on 16 vCPUs (AMD EPYC, Intel Xeon).", "r²SCAN+rVV10 relaxation of a molecule in our DFT code, with the learned potential PET-MAD choosing the steps (5 atoms): 15 s on 8 vCPUs (AMD EPYC).", "r²SCAN+rVV10 single point of a molecule in our DFT code, with a search for lower electronic states (5 atoms): 17 s on 8 vCPUs (AMD EPYC).", "r²SCAN+rVV10 search for saddles and their ends in our DFT code, with the learned potential PET-MAD choosing the steps (163 atoms): 2,487 s on 16 vCPUs (AMD EPYC).", "rev-vdW-DF2 single point of a molecule in our DFT code, with a search for lower electronic states (5 atoms): 19 s on 8 vCPUs (AMD EPYC).", "RPBE single point of a molecule in our DFT code, with a search for lower electronic states (5 atoms): 10 s on 8 vCPUs (AMD EPYC).", "HSE06-D3(BJ) single point of a molecule in our DFT code, with a search for lower electronic states (5 atoms): 18 s on 8 vCPUs (AMD EPYC).", "rev-vdW-DF2 single point in our DFT code, with a search for lower electronic states (158 atoms): 143 s on 16 vCPUs (AMD EPYC).", "RPBE single point in our DFT code, with a search for lower electronic states (158 atoms): 138 s on 16 vCPUs (AMD EPYC).", "HSE06-D3(BJ) single point in our DFT code, with a search for lower electronic states (158 atoms): 40 s on one H200.", "rev-vdW-DF2 single points on 3 structures in our DFT code, with a search for lower electronic states (163 atoms): 543 s on 16 vCPUs (AMD EPYC).", "RPBE single points on 3 structures in our DFT code, with a search for lower electronic states (163 atoms): 692 s on 16 vCPUs (AMD EPYC).", "HSE06-D3(BJ) single points on 3 structures in our DFT code, with a search for lower electronic states (163 atoms): 127 s on one H100.", "r²SCAN+rVV10 force constants by finite differences in our DFT code, 4 runs (158 to 163 atoms): 803 to 2,361 s each on 16 vCPUs (AMD EPYC).", "r²SCAN+rVV10 force constants by finite differences in our DFT code (5 atoms): 81 s on 8 vCPUs (AMD EPYC).", "single points of a molecule or a capped cluster in HSE06-D3(BJ), ωB97M-V, r²SCAN+rVV10, in a triple-zeta basis, in our DFT code, 2 runs (5 to 21 atoms): 8 to 26 s each on 8 vCPUs (AMD EPYC).", "single points of a molecule or a capped cluster in HSE06-D3(BJ), ωB97M-V, r²SCAN+rVV10, in a triple-zeta basis, in our DFT code, 3 runs (26 atoms): 49 to 52 s each on 16 vCPUs (AMD EPYC)."]}